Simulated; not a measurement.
{"formula": "Y6GaP2S3", "space_group": "C2/m", "property": "optical response and colour of a metal", "method": {"name": "r²SCAN", "program": "dft", "known_error": "In our tests on 21 metals, its reflectance near 633 nm missed the measured one by 4 percentage points in the median, but by 19 to 28 in copper, TiN and AuAl₂, and in an earlier test by 38 in VN."}, "notes": ["The spectrum is that of independent particles, without local fields or spin–orbit coupling. The free electrons' damping isn't calculated, but taken as 0.1 eV. The transitions between bands are smeared by 0.1 eV, and their lifetimes, which would smooth peaks and dips, are left out.", "A reflectance is a flat surface's at normal incidence, and the colour is that of its mirror reflection in daylight. They and ε are means over polarisations. The film is free-standing and has that mean ε, and the sunlight is AM1.5G. The sphere is far smaller than the wavelength, and a value for a range is a mean over photon energy. The dip is the lowest clear local minimum from 390 to 750 nm, and its place is only rough.", "The lowest plasmon is taken as the first energy at which ε₁ rises through zero with an ε₂ under 2, or under 5 if that zero is sharp. The strongest peak of energy loss can lie far higher. Over 8 eV ε₁ often grazes zero, so the plasmon can be many eV wide, and another zero could have counted. Its energy hasn't been tested against measurement."], "structure": {"cell": {"a": 17.483, "b": 3.949, "c": 8.077, "beta": 103.41}, "sites": [["Y", "4i", 0.166, 0, 0.0884], ["Y", "4i", 0.1695, 0, 0.5779], ["Y", "4i", 0.499, 0, 0.7459], ["Ga", "2a", 0, 0, 0], ["P", "4i", 0.3326, 0, 0.6646], ["S", "2c", 0, 0, 0.5], ["S", "4i", 0.3312, 0, 0.1688]], "relaxed_in": "r²SCAN", "starting_structure": "a calculated one from the Alexandria database"}, "values": {"unscreened_plasma_energy_of_free_electrons_eV": 3.24, "least_unscreened_plasma_energy_over_polarisations_eV": 3.06, "polarisation_of_plasmon_and_onset": "none, as they are those of the mean ε", "lowest_plasmon_eV": 16.78, "interband_onset_eV": null, "reflectance_percent": {"450 nm": 27, "550 nm": 26, "633 nm": 33, "650 nm": 35}, "permittivity_at_633_nm": {"ε1": 1.2, "ε2": 6.8}, "dip_in_reflectance": {"wavelength_nm": 520, "reflectance_percent": 26}, "interband_ε2": {"0.5 eV": 26, "0.75 eV": 15, "1 eV": 14, "1.25 eV": 13, "1.5 eV": 9.8, "2 eV": 6.4, "3 eV": 6.8, "5 eV": 6.9}, "colour_CIELAB": {"L*": 59, "a*": 6, "b*": 1, "C*": 6}, "sunlight_absorbed_by_an_opaque_piece_percent": 59, "daylight_through_a_10_nm_film_percent": 56, "width_of_hyperbolic_range_eV": 0.0, "absorption_of_a_small_sphere_in_water_um2_per_um3": {"400 to 700 nm": 19, "700 to 1350 nm": 12}, "mean_interband_ε2_from_800_to_2500_nm": 15}, "ground_state": {"method": "r²SCAN", "program": "dft", "energy_above_hull_meV_per_atom": 34, "magnetic_order": "none"}, "notes_on_the_results": {"notes": ["The free electrons' plasma energy is 3.24 eV (3.4 at 48° from c, 3.3 along b and 3.1 at 34° from a). The mean ε₁ first rises through zero at 1.67 eV, but with an ε₂ of 8.4 that is too damped to count as a plasmon. The lowest zero that is sharp, or has little loss, is the plasmon at 16.78 eV.", "Up to 8 eV, the mean ε₂ of the transitions between bands has local peaks of 7.1 at 3.1 eV and 7.2 at 5.8 eV. It is already over 1 at 0.3 eV, the lowest energy that is looked at, so no onset is given. A clear window, in which it stays under 1 just above the plasmon, is looked for only where the plasmon lies under 5 eV.", "At 633 nm, depending on the polarisation, the reflectance runs from 31 to 36%, a contrast of 5 points.", "Between 0.5 and 5 eV, a small sphere of it in water absorbs with its most prominent peak at 2.00 eV, where its cross-section for each volume is 22 μm² per μm³ and ε is 0.45 + 5.4i for the polarisation that absorbs most. By 5 eV that cross-section has risen further, to 41. The sphere's plasmon needs ε₁ near −3.5 and a small ε₂.", "From 0.95 eV to 1.94 eV, ε₁ is negative for one polarisation and positive for another, and that is the widest of several such stretches. But to count as hyperbolic it has to be larger in size than ε₂ in both, and no such range is 0.05 eV wide. Within that stretch it comes nearest at 1.65 eV, where ε is −1.7 + 8.1i along b and 1.7 + 8.4i at 29° from a."]}, "run_times": {"this_property": ["r²SCAN single point with independent-particle optics (12 atoms, 240 k-points, 120-point k-mesh for the optics, 162 bands, k·p interpolation between the k-points): 83 s on 16 vCPUs (Intel Xeon)."]}}